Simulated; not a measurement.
{"formula": "Mn2CoGaC", "space_group": "P4/mmm", "property": "orbital make-up of the electronic states", "method": {"name": "r²SCAN, with Löwdin's projections of the states", "program": "our DFT code", "known_error": "In our tests on 61 crystals, our DFT code and VASP agreed within 0.05 eV on a centre and 1 point on a share nine times in ten, but another choice of orbitals often changes a share by 10 to 60% of itself, and typically moves a centre by 0.1 eV, or by 0.3 for an early metal's d and 0.7 for a metal's p."}, "notes": ["Our DFT code projects the states on free atoms' orbitals, made orthogonal by Löwdin's method, and our own script averages over energy, so counts and shares are approximate.", "A shell's centre is the mean energy of the middle 80% of its filled states, over all its element's atoms, and its marks are the means around their 10% and 90% points. Its count includes its share of the bonds, so a formally empty shell has one too.", "Energies are from the Fermi level, and states are counted down to −12 eV, or −17 for Ga 4s, Ga 4p and C 2p. A shell may have gaps between its marks, so its centre is a mean and needn't be a level. Weight in a distant band can pull a mark far out, and the centre too.", "Densities of states are of both spins, and are converged to about 5%, except beside narrow peaks and in dips. Those at the Fermi level are averaged over about 0.1 eV, so beside a steep edge they take in its tail.", "The rest of the states lies in shells that aren't named, such as most elements' outer s, or in no orbital, as between the atoms. Most metals' empty p shells aren't projected on, so their neighbours' counts and shares take in part of that weight.", "The remaining notes are on the crystal's structure and ground state.", "r²SCAN puts the magnetic metals Cr, Fe and Co too low in energy beside many of their compounds, so one that has been made can seem unstable, most of all where that element is among its competing phases.", "r²SCAN can give a metal moments that are too large, or that the real one lacks, and can choose the wrong order."], "caution": "The crystal's structure or ground state is in some doubt; see the notes after the results.", "values": {"filled_shells": {"Mn 3d": {"electrons_per_atom": 5.6, "centre_eV": -3.06, "lower_mark_eV": -5.5, "upper_mark_eV": -1.0}, "Co 3d": {"electrons_per_atom": 7.7, "centre_eV": -2.46, "lower_mark_eV": -5.0, "upper_mark_eV": -0.7}, "Ga 4s": {"electrons_per_atom": 1.3, "centre_eV": -7.67, "lower_mark_eV": -8.9, "upper_mark_eV": -4.2}, "Ga 4p": {"electrons_per_atom": 2.7, "centre_eV": -3.59, "lower_mark_eV": -6.9, "upper_mark_eV": -1.3}, "C 2p": {"electrons_per_atom": 3.5, "centre_eV": -5.32, "lower_mark_eV": -7.4, "upper_mark_eV": -2.3}}, "states_at_the_fermi_level_per_eV_per_atom": 0.44, "mean_states_per_eV_per_atom_in_ranges_from_the_fermi_level": {"−1.5 to 0 eV": 0.55, "−0.3 to 0 eV": 0.45, "0 to 0.3 eV": 0.51, "0 to 1.5 eV": 0.68}, "shares_at_the_fermi_level_percent": {"Mn 3d": 38, "Co 3d": 35, "C 2p": 11, "Ga 4p": 7, "Ga 4s": 3, "the rest": 5}, "states_at_the_fermi_level_per_eV_per_atom_of_its_element": {"Mn 3d": 0.42, "Co 3d": 0.78, "Ga 4s": 0.058, "Ga 4p": 0.16, "C 2p": 0.24}}, "structure": {"cell": {"a": 3.96, "c": 3.76}, "sites": [["Mn", "2e", 0, 0.5, 0.5], ["Co", "1a", 0, 0, 0], ["Ga", "1c", 0.5, 0.5, 0], ["C", "1b", 0, 0, 0.5]], "relaxed_in": "r²SCAN", "starting_structure": "a calculated one from the Alexandria database"}, "ground_state": {"method": "r²SCAN", "program": "our DFT code", "energy_above_hull_meV_per_atom": 138, "magnetic_order": "ferromagnetic", "kind_of_order_is_decided_in_this_method": false}, "notes_on_the_results": {"notes": ["Within 1.5 eV of the Fermi level the density of states, per eV and atom and averaged over about 0.1 eV, is highest (0.98) at +0.90 eV. Within 1.5 eV of the Fermi level it is lowest (0.39) at −1.30 eV.", "The remaining notes are on the crystal's structure and ground state.", "The magnetic order is undecided, since the lowest states are too close to rank with confidence."]}, "run_times": {"this_property": ["Our DFT code, r²SCAN single point with density of states (5 atoms, 810 k-points, 5,202-point k-mesh for the density of states, spin-polarised): 22 s on 16 vCPUs (AMD EPYC)."]}}